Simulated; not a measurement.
{"formula": "La2O2(O2)", "space_group": "Immm", "property": "orbital make-up of the electronic states", "method": {"name": "r²SCAN, with Löwdin's projections of the states", "program": "our DFT code", "known_error": "In our tests on 61 crystals, our DFT code and VASP agreed within 0.05 eV on a centre and 1 point on a share nine times in ten, but another choice of orbitals often changes a share by 10 to 60% of itself, and typically moves a centre by 0.1 eV, or by 0.3 for an early metal's d and 0.7 for a metal's p."}, "notes": ["Our DFT code projects the states on free atoms' orbitals, made orthogonal by Löwdin's method, and our own script averages over energy, so counts and shares are approximate.", "A shell's centre is the mean energy of the middle 80% of its filled states, over all its element's atoms, and its marks are the means around their 10% and 90% points. Its count includes its share of the bonds, so a formally empty shell has one too.", "What a shell has below the lowest energy that is counted, as in the 2s bands of N, O and F, is left out, so its count can be short.", "Energies are from the valence-band top, and states are counted down to −12 eV. A shell may have gaps between its marks, so its centre is a mean and needn't be a level. Weight in a distant band can pull a mark far out, and the centre too.", "The shares of the highest filled and the lowest empty state are means over any states that are degenerate with them. Those within 0.3 eV can differ, since a flatter band nearby can outweigh that state.", "The rest of the states lies in shells that aren't named, such as most elements' outer s, or in no orbital, as between the atoms. Most metals' empty p shells aren't projected on, so their neighbours' counts and shares take in part of that weight.", "The d shell of La is wide enough to take in part of the neighbours' states, so its weight in the filled states can be too high.", "The f shell of La is empty in the free atom, so its count is mixed in from other states, and its weight in the filled states depends much on the projection.", "r²SCAN puts the empty f levels of La too low, so their share of the lowest empty states can be too high.", "The remaining notes are on the crystal's structure and ground state.", "The gap in r²SCAN is typically 20 to 30% too narrow, by our tests."], "values": {"filled_shells": {"La 5d": {"electrons_per_atom": 1.1, "centre_eV": -2.39, "lower_mark_eV": -4.4, "upper_mark_eV": -1.2}, "La 4f": {"electrons_per_atom": 0.2, "centre_eV": -1.57, "lower_mark_eV": -3.0, "upper_mark_eV": -0.7}, "O 2p": {"electrons_per_atom": 4.5, "centre_eV": -2.37, "lower_mark_eV": -4.8, "upper_mark_eV": -0.7}}, "shares_within_0.3_eV_of_the_valence_band_top_percent": {"O 2p": 95, "La 4f": 1, "La 5d": 1, "the rest": 3}, "shares_within_0.3_eV_of_the_conduction_band_bottom_percent": {"La 5d": 61, "La 4f": 18, "O 2p": 13, "the rest": 7}, "shares_of_the_highest_filled_state_percent": {"O 2p": 97, "the rest": 3}, "shares_of_the_lowest_empty_state_percent": {"La 5d": 64, "La 4f": 17, "O 2p": 9, "the rest": 9}}, "structure": {"cell": {"a": 3.738, "b": 4.418, "c": 12.002}, "sites": [["La", "4i", 0, 0, 0.3513], ["O", "4g", 0, 0.331, 0], ["O", "4j", 0.5, 0, 0.2301]], "relaxed_in": "r²SCAN", "starting_structure": "a calculated one from the Alexandria database"}, "ground_state": {"method": "r²SCAN", "program": "our DFT code", "energy_above_hull_meV_per_atom": 78, "magnetic_order": "none"}, "notes_on_the_results": {"notes": ["The remaining notes are on the crystal's structure and ground state.", "The crystal lies 78 meV per atom above another structure of this formula, one built by analogy with a form of NdO₂, in space group C2/m."]}, "run_times": {"this_property": ["Our DFT code, r²SCAN single point with density of states (6 atoms, 7×7×7 k-mesh, 16×16×16 k-mesh for the density of states): 11 s on 16 vCPUs (AMD EPYC)."]}}